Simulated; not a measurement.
{"formula": "La6Ni4RuAl3Sn", "space_group": "P-6m2", "property": "optical response and colour of a metal", "method": {"name": "r²SCAN", "program": "dft", "known_error": "In our tests on 21 metals, its reflectance near 633 nm missed the measured one by 4 percentage points in the median, but by 19 to 28 in copper, TiN and AuAl₂, and in an earlier test by 38 in VN."}, "notes": ["The spectrum is that of independent particles, without local fields or spin–orbit coupling. The free electrons' damping isn't calculated, but taken as 0.1 eV. The transitions between bands are smeared by 0.1 eV, and their lifetimes, which would smooth peaks and dips, are left out.", "A reflectance is a flat surface's at normal incidence, and the colour is that of its mirror reflection in daylight. They and ε are means over polarisations. The film is free-standing and has that mean ε, and the sunlight is AM1.5G. The sphere is far smaller than the wavelength, and a value for a range is a mean over photon energy.", "r²SCAN misplaces the f levels of La, so the transitions from or to them are unreliable.", "The lowest plasmon is taken as the first energy at which ε₁ rises through zero with an ε₂ under 2, or under 5 if that zero is sharp. The strongest peak of energy loss can lie far higher. Over 8 eV ε₁ often grazes zero, so the plasmon can be many eV wide, and another zero could have counted. Its energy hasn't been tested against measurement."], "structure": {"cell": {"a": 9.596, "c": 4.275}, "sites": [["La", "3j", 0.8268, 0.1732, 0], ["La", "3k", 0.4591, 0.5409, 0.5], ["Ni", "1a", 0, 0, 0], ["Ni", "3j", 0.1759, 0.8241, 0], ["Ru", "1c", "1/3", "2/3", 0], ["Al", "3k", 0.0947, 0.9053, 0.5], ["Sn", "1f", "2/3", "1/3", 0.5]], "relaxed_in": "r²SCAN", "starting_structure": "a calculated one from the Materials Project"}, "values": {"unscreened_plasma_energy_of_free_electrons_eV": 2.15, "least_unscreened_plasma_energy_over_polarisations_eV": 1.69, "polarisation_of_plasmon_and_onset": "along c", "lowest_plasmon_eV": 12.7, "interband_onset_eV": null, "reflectance_percent": {"450 nm": 53, "550 nm": 51, "633 nm": 55, "650 nm": 56}, "permittivity_at_633_nm": {"ε1": -1.2, "ε2": 21}, "interband_ε2": {"0.5 eV": 72, "0.75 eV": 50, "1 eV": 39, "1.25 eV": 25, "1.5 eV": 23, "2 eV": 20, "3 eV": 14, "5 eV": 7.4}, "plasmonic_quality_−ε1/ε2_at_633_nm": 0.06, "colour_CIELAB": {"L*": 78, "a*": 2, "b*": -1, "C*": 2}, "sunlight_absorbed_by_an_opaque_piece_percent": 43, "daylight_through_a_10_nm_film_percent": 24, "width_of_hyperbolic_range_eV": 0.0, "absorption_of_a_small_sphere_in_water_um2_per_um3": {"400 to 700 nm": 15, "700 to 1350 nm": 5.5}, "mean_interband_ε2_from_800_to_2500_nm": 39}, "ground_state": {"method": "r²SCAN", "program": "dft", "energy_above_hull_meV_per_atom": 36, "magnetic_order": "none"}, "notes_on_the_results": {"notes": ["The free electrons' plasma energy is 2.15 eV (1.7 across c and 2.9 along c). The plasmon is given for light polarised along c, where the crystal conducts best. That polarisation's ε₁ first rises through zero at 1.66 eV, but with an ε₂ of 15 that is too damped to count as a plasmon. The lowest zero that is sharp, or has little loss, is the plasmon at 12.70 eV.", "For light polarised along c, the ε₂ of the transitions between bands is already over 1 at 0.3 eV, the lowest energy that is looked at, so no onset is given. A clear window, in which it stays under 1 just above the plasmon, is looked for only where the plasmon lies under 5 eV.", "At 633 nm, by axis, ε is −1.9 + 23i across c and 0.35 + 17i along c. Depending on the polarisation, it reflects 57% across c and 51% along c, a contrast of 6 points.", "The absorption of a small sphere of it in water has no strong, clear peak between 0.5 and 5 eV, but rises to 72 μm² per μm³ by 5 eV. The sphere's plasmon needs ε₁ near −3.5 and a small ε₂.", "From 1.83 eV to 2.57 eV, ε₁ is negative for one polarisation and positive for another, and that is the widest of several such stretches. But to count as hyperbolic it has to be larger in size than ε₂ in both, and no such range is 0.05 eV wide. Within that stretch it comes nearest at 2.16 eV, where ε is −2.5 + 19i across c and 2.2 + 15i along c."]}, "run_times": {"this_property": ["r²SCAN single point with independent-particle optics (15 atoms, 250 k-points, 283 bands, k·p interpolation between the k-points): 5.1 min on 4 vCPUs (Intel Xeon)."]}}